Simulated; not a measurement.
{"formula": "Sr2Au8Bi", "space_group": "C2/m", "property": "optical response and colour of a metal", "method": {"name": "r²SCAN", "program": "dft", "known_error": "In our tests on 21 metals, its reflectance near 633 nm missed the measured one by 4 percentage points in the median, but by 19 to 28 in copper, TiN and AuAl₂, and in an earlier test by 38 in VN."}, "notes": ["The spectrum is that of independent particles, without local fields or spin–orbit coupling. The free electrons' damping isn't calculated, but taken as 0.1 eV. The transitions between bands are smeared by 0.1 eV, and their lifetimes, which would smooth peaks and dips, are left out.", "A reflectance is a flat surface's at normal incidence, and the colour is that of its mirror reflection in daylight. They and ε are means over polarisations. The film is free-standing and has that mean ε, and the sunlight is AM1.5G. The sphere is far smaller than the wavelength, and a value for a range is a mean over photon energy.", "r²SCAN puts the filled d bands of Au too high, so any transitions from them begin too low, in a true metal by some tenths of an eV.", "The lowest plasmon is taken as the first energy at which ε₁ rises through zero with an ε₂ under 2, or under 5 if that zero is sharp. The strongest peak of energy loss can lie far higher. Over 8 eV ε₁ often grazes zero, so the plasmon can be many eV wide, and another zero could have counted. Its energy hasn't been tested against measurement."], "values": {"unscreened_plasma_energy_of_free_electrons_eV": 4.15, "least_unscreened_plasma_energy_over_polarisations_eV": 3.71, "polarisation_of_plasmon_and_onset": "in the direction in which the crystal conducts best", "lowest_plasmon_eV": 9.47, "interband_onset_eV": null, "reflectance_percent": {"450 nm": 55, "550 nm": 61, "633 nm": 64, "650 nm": 64}, "permittivity_at_633_nm": {"ε1": -9.2, "ε2": 17}, "interband_ε2": {"0.5 eV": 80, "0.75 eV": 62, "1 eV": 40, "1.25 eV": 30, "1.5 eV": 23, "2 eV": 16, "3 eV": 7.9, "5 eV": 5.2}, "plasmonic_quality_−ε1/ε2_at_633_nm": 0.54, "colour_CIELAB": {"L*": 82, "a*": 0, "b*": 6, "C*": 6}, "sunlight_absorbed_by_an_opaque_piece_percent": 35, "daylight_through_a_10_nm_film_percent": 29, "width_of_hyperbolic_range_eV": 0.0, "absorption_of_a_small_sphere_in_water_um2_per_um3": {"400 to 700 nm": 23, "700 to 1350 nm": 4.7}, "mean_interband_ε2_from_800_to_2500_nm": 45}, "structure": {"cell": {"a": 5.7, "b": 18.46, "c": 5.427, "beta": 120.49}, "sites": [["Sr", "4g", 0, 0.1569, 0], ["Au", "4h", 0, 0.2469, 0.5], ["Au", "4i", 0.302, 0, 0.1802], ["Au", "8j", 0.1353, 0.3733, 0.3042], ["Bi", "2c", 0, 0, 0.5]], "relaxed_in": "r²SCAN", "starting_structure": "a calculated one from the Alexandria database"}, "ground_state": {"method": "r²SCAN", "program": "dft", "energy_above_hull_meV_per_atom": 83, "magnetic_order": "none"}, "notes_on_the_results": {"notes": ["The free electrons' plasma energy is 4.15 eV (4.7 along b, 4.0 at 12° from a and 3.7 at 19° from c). The plasmon is given for light polarised in the direction in which the crystal conducts best. With the transitions between bands, the lowest plasmon lies at 9.47 eV, where that polarisation's ε₁ rises through zero and ε₂, with the free electrons' part, is 2.0.", "For light polarised in the direction in which the crystal conducts best, the ε₂ of the transitions between bands is already over 1 at 0.3 eV, the lowest energy that is looked at, so no onset is given. A clear window, in which it stays under 1 just above the plasmon, is looked for only where the plasmon lies under 5 eV.", "At 633 nm, depending on the polarisation, the reflectance runs from 63 to 65%, a contrast of 2 points.", "The absorption of a small sphere of it in water has no strong, clear peak between 0.5 and 5 eV, but rises to 78 μm² per μm³ by 5 eV. The sphere's plasmon needs ε₁ near −3.5 and a small ε₂.", "From 4.11 eV to 6.41 eV, ε₁ is negative for one polarisation and positive for another. But to count as hyperbolic it has to be larger in size than ε₂ in both, and no such range is 0.05 eV wide. Within that stretch it comes nearest at 5.08 eV, where ε is −1.1 + 5.0i at 6° from a and 0.86 + 5.4i nearly perpendicular to the ab plane."]}, "run_times": {"this_property": ["r²SCAN single point with independent-particle optics (11 atoms, 256 k-points, 175 bands, k·p interpolation between the k-points): 1.7 min on 16 vCPUs (Intel Xeon)."]}}